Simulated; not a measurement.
{"formula": "Mg2In", "space_group": "P-1", "property": "electric field gradients and quadrupole couplings", "method": {"name": "r²SCAN", "program": "dft", "known_error": "In our tests on 74 crystals, 83 quadrupole couplings of various elements lay typically 10% from the measured ones, and within 25% four times in five, though small ones can be far off."}, "notes": ["The gradients are for atoms at rest. Vzz is the tensor's principal value of largest size. A coupling is the size of eQVzz/h, for the isotope's tabulated quadrupole moment Q (Stone, IAEA, INDC(NDS)-0833, 2021). A site's number counts its element's sites in the structure's order.", "Spin–orbit coupling is left out, which can move the gradients at and beside In. In our tests it moved some heavy elements' by next to nothing, and Bi's in Bi₂Se₃ by over half.", "The remaining notes are on the crystal's structure and ground state.", "The crystal's structure is within 0.1 Å of space group C2/m."], "caution": "Some of these results are doubtful; see the notes after them.", "structure": {"cell": {"a": 4.478, "b": 5.446, "c": 6.335, "alpha": 105.37, "beta": 90.35, "gamma": 114.11}, "sites": [["Mg", "1a", 0, 0, 0], ["Mg", "1b", 0, 0, 0.5], ["Mg", "2i", 0.3302, 0.6613, 0.1746], ["In", "2i", 0.3399, 0.678, 0.6828]], "relaxed_in": "r²SCAN", "starting_structure": "a calculated one from the Alexandria database"}, "values": {"sites": {"Mg1": {"Vzz_1e21_V_per_m2": -0.2, "asymmetry": 0.98, "isotope": "25Mg", "quadrupole_coupling_size_MHz": 0.98, "highest_NQR_line_MHz": 0.26}, "Mg2": {"Vzz_1e21_V_per_m2": 0.41, "asymmetry": 0.86, "isotope": "25Mg", "quadrupole_coupling_size_MHz": 1.99, "highest_NQR_line_MHz": 0.538}, "Mg3": {"Vzz_1e21_V_per_m2": 0.22, "asymmetry": 0.14, "isotope": "25Mg", "quadrupole_coupling_size_MHz": 1.05, "highest_NQR_line_MHz": 0.315}, "In": {"Vzz_1e21_V_per_m2": 3.26, "asymmetry": 0.31, "Vzz_axis": "at 84° to its shortest bond (to Mg)", "isotope": "115In", "quadrupole_coupling_size_MHz": 60.9, "highest_NQR_line_MHz": 10.1}}}, "ground_state": {"method": "r²SCAN", "program": "dft", "energy_above_hull_meV_per_atom": 20, "magnetic_order": "none"}, "notes_on_the_results": {"notes": ["By Löwdin's projections, In's p orbital along the axis of Vzz holds 0.98 electrons, and the two across it 1.12 each on average. These counts move charge from anions to cations, so they compare only between sites with like neighbours, and to about 0.03 electron. In our tests an imbalance of under 0.2 electron followed the gradient poorly.", "At Mg1, Mg2 and Mg3, a coarser mesh of k-points may change the gradient by up to a quarter, or by 0.04 × 10²¹ V/m² where it is small.", "Where the asymmetry is near 1, Vzz's sign and axis say little.", "The remaining notes are on the crystal's structure and ground state.", "The crystal lies 20 meV per atom above another structure of this formula, one from the Materials Project in space group P-62m."]}, "run_times": {"this_property": ["r²SCAN single point with electric field gradients, 2 runs (6 atoms): 13 s (1,440 k-points) and 51 s (2,970 k-points) on 16 vCPUs.", "r²SCAN single point (6 atoms, 693 k-points): 9 s on 16 vCPUs (AMD EPYC).", "Together these used 19 vCPU-minutes."]}}